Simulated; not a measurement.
{"formula": "HfIr2Zn", "space_group": "Fm-3m", "property": "Bader charges", "method": {"name": "r²SCAN, with Bader's analysis of the density", "program": "our DFT code", "known_error": "In our tests on over 100 crystals, our DFT code's and VASP's mean charges of an element differed by 0.01 e in the median, and by about 0.3 e at most, in perchlorates, where our DFT code's match a calculation with all the electrons."}, "notes": ["A Bader charge is not an oxidation state: in a salt it's usually smaller, and in an alloy it also counts how the atoms share the space.", "Our own script averages the atoms' charges, and gives any maximum of the density on a bond between two like atoms of a non-metal or metalloid to those atoms.", "Electrons between the atoms, as in an electride, count as an atom's unless the density has a maximum there.", "The values leave out spin–orbit coupling."], "structure": {"cell": {"a": 6.269}, "sites": [["Hf", "4a", 0, 0, 0], ["Ir", "8c", 0.25, 0.25, 0.25], ["Zn", "4b", 0.5, 0.5, 0.5]], "relaxed_in": "r²SCAN", "starting_structure": "a calculated one from the Materials Project"}, "values": {"mean_charges_e": {"Hf": 1.84, "Ir": -1.17, "Zn": 0.5}, "mean_basin_volumes_Å3": {"Hf": 11.3, "Ir": 19.8, "Zn": 10.6}}, "ground_state": {"method": "r²SCAN", "program": "our DFT code", "energy_above_hull_meV_per_atom": 0, "magnetic_order": "none"}, "run_times": {"this_property": ["Our DFT code, r²SCAN single point with Bader charges (4 atoms, 15×15×15 k-mesh): 13 s on 4 vCPUs (AMD EPYC)."]}}